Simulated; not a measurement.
{"formula": "Mg4In5Al", "space_group": "P4/m", "property": "optical response and colour of a metal", "method": {"name": "r²SCAN", "program": "dft", "known_error": "In our tests on 21 metals, its reflectance near 633 nm missed the measured one by 4 percentage points in the median, but by 19 to 28 in copper, TiN and AuAl₂, and in an earlier test by 38 in VN."}, "notes": ["The spectrum is that of independent particles, without local fields or spin–orbit coupling. The free electrons' damping isn't calculated, but taken as 0.1 eV. The transitions between bands are smeared by 0.1 eV, and their lifetimes, which would smooth peaks and dips, are left out.", "A reflectance is a flat surface's at normal incidence, and the colour is that of its mirror reflection in daylight. They and ε are means over polarisations. The film is free-standing and has that mean ε, and the sunlight is AM1.5G. The sphere is far smaller than the wavelength, and a value for a range is a mean over photon energy.", "The lowest plasmon is taken as the first energy at which ε₁ rises through zero with an ε₂ under 2, or under 5 if that zero is sharp. The strongest peak of energy loss can lie far higher. Over 8 eV ε₁ often grazes zero, so the plasmon can be many eV wide, and another zero could have counted. Its energy hasn't been tested against measurement."], "structure": {"cell": {"a": 7.158, "c": 4.396}, "sites": [["Mg", "4j", 0.2071, 0.3974, 0], ["In", "1a", 0, 0, 0], ["In", "4k", 0.1141, 0.6877, 0.5], ["Al", "1d", 0.5, 0.5, 0.5]], "relaxed_in": "r²SCAN", "starting_structure": "a calculated one, made by putting other elements into a structure from the Materials Project or the Crystallography Open Database and relaxing it with the learned potential PET-OMat"}, "values": {"unscreened_plasma_energy_of_free_electrons_eV": 8.02, "least_unscreened_plasma_energy_over_polarisations_eV": 7.88, "polarisation_of_plasmon_and_onset": "none, as they are those of the mean ε", "lowest_plasmon_eV": 11.69, "interband_onset_eV": null, "reflectance_percent": {"450 nm": 87, "550 nm": 87, "633 nm": 85, "650 nm": 85}, "permittivity_at_633_nm": {"ε1": -38, "ε2": 23}, "interband_ε2": {"0.5 eV": 129, "0.75 eV": 70, "1 eV": 54, "1.25 eV": 47, "1.5 eV": 36, "2 eV": 21, "3 eV": 5.9, "5 eV": 1.1}, "plasmonic_quality_−ε1/ε2_at_633_nm": 1.6, "colour_CIELAB": {"L*": 95, "a*": -1, "b*": 0, "C*": 1}, "sunlight_absorbed_by_an_opaque_piece_percent": 14, "daylight_through_a_10_nm_film_percent": 13, "width_of_hyperbolic_range_eV": 0.0, "absorption_of_a_small_sphere_in_water_um2_per_um3": {"400 to 700 nm": 4.6, "700 to 1350 nm": 1.6}, "mean_interband_ε2_from_800_to_2500_nm": 61}, "ground_state": {"method": "r²SCAN", "program": "dft", "energy_above_hull_meV_per_atom": 47, "magnetic_order": "none"}, "notes_on_the_results": {"notes": ["The free electrons' plasma energy is 8.02 eV (8.1 across c and 7.9 along c). With the transitions between bands, the lowest plasmon lies at 11.69 eV, where the mean ε₁ rises through zero and ε₂, with the free electrons' part, is 0.08.", "The mean ε₂ of the transitions between bands is already over 1 at 0.3 eV, the lowest energy that is looked at, so no onset is given. A clear window, in which it stays under 1 just above the plasmon, is looked for only where the plasmon lies under 5 eV.", "At 633 nm, depending on the polarisation, it reflects 88% across c and 80% along c, a contrast of 8 points.", "The absorption of a small sphere of it in water has no strong, clear peak between 0.5 and 5 eV, but rises to 79 μm² per μm³ by 5 eV. The sphere's plasmon needs ε₁ near −3.5 and a small ε₂."]}, "run_times": {"this_property": ["r²SCAN single point with independent-particle optics (10 atoms, 250 k-points, 121 bands, k·p interpolation between the k-points): 1.7 min on 4 vCPUs (AMD EPYC)."]}}